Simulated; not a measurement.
{"material": "amorphous SiO₂/largely crystalline HfO₂ with an oxide layer of 75% Th and 25% Al", "family": "dipole layers between amorphous silica and largely crystalline hafnia", "design": {"dopant": "Th", "codopant": "Al", "share": 25}, "added_cations_1e14_per_cm2": {"Al": 1.81, "Th": 5.44}, "method": "Learned potentials made this structure. NEP89 quenched the two films, and PET-MAD relaxed them, and then, with every mass set to 25 u, melted the middle of the stack at 5000 K, held it at 3200 K for 4.5 ps, cooled it to 1400 K in 9 ps and then to 100 K, and relaxed it. r²SCAN at 500 eV (PAW, Γ point, dipole correction) then relaxed it for up to 12 steps, towards 0.12 eV/Å. Atoms tagged 0 stayed where the potentials put them, and those tagged 2 moved as one body. The undoped stacks' and crystalline oxides' values were calculated beforehand in the DFT code, with the same PAW files. A threshold shift is the vacuum step of a blank, which is the same stack with a layer of HfO₂, less this stack's.", "check_against_measurements": "This method missed its check: for six elements, differences between mean shifts were 0.32 V off, where 0.25 was allowed and predicting no change gives 0.44. That supports a large change's direction, and not its size. The other quantities are unchecked. Measured with Al alone, in other stacks: +40 mV for each 10¹⁴/cm² (Suarez-Segovia et al., IEEE Electron Device Letters), and +0.12 V for 0.56 nm of its oxide (Zheng et al., IEEE Transactions on Electron Devices, 2022). No measured shift was compared for Th.", "limits": "There is no silicon channel, gate metal or fixed charge, and the layer was put at the interface by hand. The potentials have no explicit long-range electrostatics. PET-MAD's energies favour large dipoles more than r²SCAN's do, so it probably exaggerates differences between layers. The slab's free faces can set its gap. The melt's height is fixed by an assumed volume for each oxide, which the added thickness mostly repeats.", "note": "This is one small glass. Its step scatters from glass to glass by 0.6 to 1.2 V, depending on the layer, so only the mean of many is a prediction. A state's shares are as the DFT code divides it among the atoms, and another division would give other shares.", "zero_of_the_shifts": "The blank only adds HfO₂ to HfO₂, which should shift nothing, yet its vacuum step lies 0.26 ± 0.05 V from that of the stack with no layer, for an unknown cause. So the zero of these shifts is unsure by about that much, and those from the blank were mostly more negative than the measured ones. This layer's mean shift is negative from the blank and positive from the stack with no layer, so the calculation doesn't show which way it moves a threshold.", "threshold_shift_of_all_cells_V": {"mean": -0.252, "standard_error": 0.064, "cells": 127, "mean_from_the_stack_with_no_layer": 0.019}, "r2SCAN": {"vacuum_step_hafnia_less_silica_eV": -0.86, "slab_gap_eV": 4.3, "highest_filled_state_shares": {"O": 0.95, "Si": 0.0, "Hf": 0.05, "Th": 0.0, "Al": 0.0}, "lowest_empty_state_shares": {"O": 0.45, "Si": 0.02, "Hf": 0.18, "Th": 0.35, "Al": 0.01}, "threshold_shift_V": -1.526, "largest_force_left_eV_per_angstrom": 0.261, "dopants": {"Al": {"effective_coordination_number": 3.98, "oxygen_bond_angstrom": 1.772, "share_of_its_oxygens_on_Si": 0.25, "share_of_its_oxygens_on_Hf": 0.62}, "Th": {"effective_coordination_number": 6.14, "oxygen_bond_angstrom": 2.354, "share_of_its_oxygens_on_Si": 0.44, "share_of_its_oxygens_on_Hf": 0.56}}, "Si_O_Si_bridges": 41, "oxygens_on_one_Si": 14, "O_O_bonds": 0}, "structure_from_the_learned_potentials": {"cell_angstrom": [10.5, 10.5, 30.0], "elements": "O Si Si Si O O O Si O O O Si Si O Si O Si Si Si O Si O O Si O O O Si Si O O O O O Si O O Si O O Si O O O O Si O O Si O O O O Si O Si O O O Si Si O O Si O O O O O O O O Hf O O Hf O O O O Hf O O Hf Hf O Hf O O O Hf O Hf O O O O O Hf O Hf O O O Hf O O Hf O O Hf Hf O O Hf O O O O Hf Hf O O O O Hf O Hf O O Hf O O O Hf O O O Hf O Hf O O Hf O Th O O O O O Th Th O O O O Th Al O Th Th O Al O O O", "tags": "11100011111001000110111001011001110001011000001100101011000001110010000121212211121221122211111221212111221211112122221122111122221211222222112111111111111111111111111", "positions_angstrom": [[4.143, 2.163, 12.364], [4.351, 3.704, 11.843], [6.34, 7.426, 9.488], [1.159, 3.825, 6.272], [6.919, 7.622, 6.288], [6.469, 1.469, 6.509], [10.126, 3.999, 10.135], [9.51, 2.664, 10.886], [9.963, 0.097, 12.793], [7.825, 10.262, 11.303], [3.257, 4.526, 12.719], [8.874, 3.632, 6.598], [10.361, 4.846, 8.773], [8.335, 8.499, 13.321], [3.841, 4.795, 6.076], [1.033, 4.197, 7.859], [7.846, 0.888, 7.187], [7.308, 0.932, 10.289], [4.683, 9.986, 10.213], [4.77, 3.497, 5.677], [6.748, 5.787, 12.194], [10.023, 1.251, 10.23], [0.83, 8.4, 13.017], [8.081, 8.376, 7.172], [1.217, 0.791, 8.509], [8.277, 5.487, 12.586], [1.856, 8.238, 7.69], [0.059, 9.332, 16.184], [0.444, 0.031, 9.682], [8.982, 2.022, 6.891], [10.392, 9.069, 9.142], [7.566, 0.503, 13.823], [5.447, 8.568, 10.2], [5.813, 4.364, 12.285], [2.26, 1.358, 7.406], [3.602, 4.779, 7.675], [3.718, 9.927, 8.899], [8.402, 10.07, 12.818], [2.317, 4.683, 5.484], [7.875, 2.4, 10.759], [3.628, 0.684, 12.843], [7.567, 8.204, 8.731], [1.594, 2.268, 6.258], [10.159, 4.002, 5.646], [4.715, 6.122, 5.754], [6.066, 3.047, 6.56], [1.977, 3.426, 14.853], [5.685, 0.775, 10.199], [0.318, 7.854, 8.165], [0.245, 6.421, 8.939], [1.32, 10.056, 10.946], [8.157, 9.908, 6.631], [2.01, 0.481, 13.213], [4.162, 3.597, 8.618], [9.957, 2.876, 12.414], [2.795, 4.74, 14.265], [7.372, 3.883, 6.036], [3.384, 2.216, 8.218], [7.768, 0.681, 8.772], [3.17, 9.232, 7.523], [5.41, 7.195, 6.764], [4.112, 3.849, 10.234], [6.661, 6.386, 10.683], [0.929, 9.906, 12.51], [5.585, 6.609, 8.279], [2.811, 0.039, 6.63], [3.943, 10.131, 11.653], [9.612, 7.793, 7.044], [8.996, 4.578, 7.92], [4.389, 8.449, 6.832], [5.712, 3.369, 8.132], [6.767, 8.928, 15.718], [4.2, 0.028, 24.088], [4.31, 0.317, 14.274], [5.672, 0.03, 22.703], [2.912, 0.125, 20.378], [2.908, 8.786, 24.46], [8.192, 7.028, 22.508], [1.562, 10.43, 18.999], [6.924, 8.829, 20.914], [3.516, 10.461, 16.045], [8.196, 3.529, 22.51], [9.205, 4.005, 18.773], [4.2, 3.529, 24.09], [6.784, 5.282, 22.994], [4.243, 9.109, 19.723], [2.108, 3.475, 17.011], [5.667, 7.03, 22.7], [0.101, 1.778, 24.511], [0.101, 8.78, 24.513], [4.936, 2.203, 18.041], [7.244, 5.314, 20.638], [7.938, 3.333, 20.264], [6.994, 1.671, 20.918], [1.848, 5.34, 20.795], [2.947, 0.03, 22.502], [5.348, 8.778, 24.516], [1.864, 8.672, 20.903], [9.452, 3.529, 24.091], [1.238, 5.303, 17.058], [1.534, 5.283, 22.989], [9.574, 6.913, 19.014], [1.818, 7.402, 18.651], [4.095, 1.723, 19.822], [1.537, 1.781, 22.987], [0.416, 7.032, 22.698], [0.266, 2.49, 16.89], [6.787, 1.779, 22.996], [1.862, 1.834, 20.99], [9.258, 1.644, 19.662], [5.483, 8.767, 18.244], [8.129, 7.285, 20.373], [5.672, 3.53, 22.703], [3.157, 1.729, 16.909], [1.536, 8.782, 22.986], [0.421, 0.031, 22.697], [0.099, 5.28, 24.513], [5.346, 5.28, 24.516], [9.952, 9.36, 17.665], [2.882, 3.55, 20.353], [9.45, 7.03, 24.09], [8.198, 0.023, 22.51], [6.351, 3.36, 19.036], [6.823, 5.129, 17.126], [5.133, 0.222, 17.324], [8.038, 0.016, 20.3], [2.945, 3.532, 22.506], [9.455, 0.027, 24.089], [8.158, 5.282, 24.464], [8.161, 1.782, 24.465], [0.472, 8.778, 19.276], [2.905, 5.285, 24.46], [7.17, 10.087, 18.549], [4.168, 8.598, 16.577], [6.786, 8.78, 22.993], [2.94, 7.039, 22.504], [0.42, 3.532, 22.698], [2.908, 1.782, 24.459], [4.197, 7.031, 24.088], [5.349, 1.779, 24.516], [3.042, 6.918, 20.258], [0.007, 7.69, 15.791], [8.158, 8.779, 24.466], [5.696, 5.386, 18.957], [4.274, 6.766, 18.388], [10.065, 6.55, 13.67], [3.985, 4.985, 15.384], [1.896, 6.087, 14.33], [5.837, 2.494, 16.22], [10.008, 4.741, 15.008], [1.443, 3.228, 18.955], [2.563, 7.026, 16.5], [7.371, 0.503, 16.027], [8.193, 2.762, 15.342], [4.361, 5.242, 20.487], [9.748, 0.033, 15.453], [6.745, 7.201, 18.864], [10.239, 2.429, 14.541], [7.156, 7.749, 14.482], [6.134, 6.676, 13.449], [6.532, 4.336, 15.185], [9.382, 5.722, 17.129], [1.71, 9.507, 16.086], [10.332, 2.599, 18.622], [3.843, 3.945, 18.226], [9.423, 9.006, 20.525], [8.13, 6.473, 15.231]]}, "structure_after_r2SCAN": {"cell_angstrom": [10.5, 10.5, 30.0], "elements": "O Si Si Si O O O Si O O O Si Si O Si O Si Si Si O Si O O Si O O O Si Si O O O O O Si O O Si O O Si O O O O Si O O Si O O O O Si O Si O O O Si Si O O Si O O O O O O O O Hf O O Hf O O O O Hf O O Hf Hf O Hf O O O Hf O Hf O O O O O Hf O Hf O O O Hf O O Hf O O Hf Hf O O Hf O O O O Hf Hf O O O O Hf O Hf O O Hf O O O Hf O O O Hf O Hf O O Hf O Th O O O O O Th Th O O O O Th Al O Th Th O Al O O O", "tags": "11100011111001000110111001011001110001011000001100101011000001110010000121212211121221122211111221212111221211112122221122111122221211222222112111111111111111111111111", "positions_angstrom": [[4.141, 2.155, 12.372], [4.433, 3.651, 11.794], [6.338, 7.432, 9.481], [1.159, 3.825, 6.272], [6.919, 7.622, 6.288], [6.469, 1.469, 6.509], [10.117, 3.998, 10.132], [9.503, 2.653, 10.888], [9.958, 0.039, 12.611], [7.829, 10.175, 11.16], [3.388, 4.633, 12.534], [8.874, 3.632, 6.598], [10.361, 4.846, 8.773], [8.379, 8.417, 13.131], [3.841, 4.795, 6.076], [1.033, 4.197, 7.859], [7.846, 0.888, 7.187], [7.283, 0.918, 10.272], [4.667, 9.978, 10.232], [4.77, 3.497, 5.677], [6.745, 5.739, 12.125], [10.024, 1.264, 10.198], [0.882, 8.379, 12.862], [8.081, 8.376, 7.172], [1.217, 0.791, 8.509], [8.252, 5.319, 12.536], [1.856, 8.238, 7.69], [0.332, 9.273, 15.946], [0.434, 0.038, 9.656], [8.982, 2.022, 6.891], [10.392, 9.069, 9.142], [7.488, 0.321, 13.668], [5.434, 8.554, 10.206], [5.9, 4.281, 12.2], [2.26, 1.358, 7.406], [3.602, 4.779, 7.675], [3.718, 9.927, 8.899], [8.402, 9.987, 12.665], [2.317, 4.683, 5.484], [7.866, 2.366, 10.789], [3.631, 0.676, 12.896], [7.567, 8.204, 8.731], [1.594, 2.268, 6.258], [10.159, 4.002, 5.646], [4.715, 6.122, 5.754], [6.066, 3.047, 6.56], [2.145, 3.39, 14.534], [5.662, 0.776, 10.193], [0.318, 7.854, 8.165], [0.245, 6.421, 8.939], [1.396, 10.067, 10.851], [8.157, 9.908, 6.631], [1.956, 0.526, 13.107], [4.162, 3.597, 8.618], [9.981, 2.853, 12.401], [2.821, 4.775, 14.026], [7.372, 3.883, 6.036], [3.384, 2.216, 8.218], [7.768, 0.681, 8.772], [3.17, 9.232, 7.523], [5.41, 7.195, 6.764], [4.135, 3.818, 10.21], [6.72, 6.37, 10.633], [0.949, 9.887, 12.388], [5.585, 6.609, 8.279], [2.811, 0.039, 6.63], [3.963, 10.122, 11.695], [9.612, 7.793, 7.044], [8.996, 4.578, 7.92], [4.389, 8.449, 6.832], [5.712, 3.369, 8.132], [6.922, 8.715, 15.766], [4.796, 0.057, 23.723], [4.18, 0.314, 14.352], [6.268, 0.058, 22.338], [3.598, 0.14, 19.991], [3.503, 8.814, 24.095], [8.788, 7.056, 22.144], [2.564, 10.254, 18.301], [7.51, 8.842, 20.547], [3.588, 10.483, 16.277], [8.791, 3.557, 22.145], [9.726, 4.029, 18.476], [4.796, 3.557, 23.726], [7.38, 5.31, 22.63], [4.84, 8.951, 19.521], [2.572, 3.634, 16.711], [6.263, 7.058, 22.336], [0.697, 1.807, 24.146], [0.696, 8.808, 24.149], [5.402, 2.312, 17.704], [7.834, 5.346, 20.299], [8.469, 3.345, 19.94], [7.556, 1.667, 20.567], [2.451, 5.376, 20.475], [3.542, 0.058, 22.138], [5.944, 8.806, 24.151], [2.414, 8.804, 20.54], [10.048, 3.557, 23.726], [1.474, 5.365, 16.762], [2.129, 5.312, 22.624], [10.286, 6.994, 18.834], [2.419, 7.349, 18.363], [4.69, 1.788, 19.539], [2.133, 1.809, 22.623], [1.012, 7.06, 22.333], [0.811, 2.4, 16.618], [7.383, 1.807, 22.631], [2.415, 1.782, 20.582], [9.81, 1.654, 19.322], [5.983, 8.669, 17.847], [8.735, 7.336, 20.062], [6.268, 3.558, 22.339], [3.652, 1.957, 16.624], [2.132, 8.81, 22.622], [1.017, 0.059, 22.332], [0.694, 5.309, 24.149], [5.941, 5.309, 24.152], [10.498, 9.495, 17.493], [3.413, 3.598, 20.003], [10.046, 7.058, 23.726], [8.794, 0.051, 22.146], [6.87, 3.374, 18.746], [7.412, 4.981, 16.798], [5.452, 0.229, 17.26], [8.603, 0.036, 19.919], [3.54, 3.56, 22.142], [10.05, 0.055, 23.725], [8.754, 5.31, 24.1], [8.757, 1.81, 24.101], [1.081, 8.748, 18.978], [3.5, 5.314, 24.095], [7.698, 10.064, 18.182], [4.387, 8.631, 16.424], [7.381, 8.808, 22.629], [3.536, 7.067, 22.14], [1.015, 3.56, 22.334], [3.504, 1.81, 24.094], [4.793, 7.06, 23.724], [5.944, 1.807, 24.152], [3.728, 6.974, 19.923], [0.2, 7.649, 15.634], [8.754, 8.807, 24.102], [6.301, 5.395, 18.61], [4.942, 6.789, 18.025], [10.124, 6.538, 13.473], [3.823, 5.043, 15.31], [1.848, 6.054, 14.005], [6.361, 2.456, 15.933], [9.862, 4.597, 14.871], [1.933, 3.333, 18.645], [2.842, 7.059, 16.162], [7.621, 0.408, 15.891], [8.722, 2.32, 15.211], [4.982, 5.329, 20.171], [9.928, -0.141, 15.185], [7.482, 7.153, 18.427], [10.703, 2.136, 14.382], [7.234, 7.708, 14.359], [6.177, 6.674, 13.345], [7.506, 4.131, 14.793], [9.678, 5.829, 16.99], [1.934, 9.445, 15.665], [10.853, 2.644, 18.309], [4.324, 4.053, 17.98], [10.024, 9.084, 20.205], [8.373, 6.535, 14.967]]}, "run_times": ["melt and quench of 2 cells with the learned potential PET-MAD, 64 runs (167 atoms): 3,600 to 5,682 s each on 4 vCPUs (AMD EPYC).", "r²SCAN relaxation, 127 runs (167 atoms): 162 to 1,112 s each on 16 vCPUs (AMD EPYC, Intel Xeon).", "HSE06 single point, 4 runs (167 atoms): 688 to 862 s each on 16 vCPUs (AMD EPYC, Intel Xeon)."]}